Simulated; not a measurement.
{"formula": "Sc6PdAu5", "space_group": "Cmmm", "property": "relaxed structure and formation energy", "method": {"name": "r²SCAN", "program": "our DFT code", "known_error": "On alloys and other crystals with few anions or none in our tests, it missed measured formation enthalpies by 0.05 eV per atom and volumes by 1.5% on average. Its competing phases and elements may have used any of our builds. Put on one zero, their energies agreed within 0.13 meV per atom in nine of ten, but about one magnetic run in fifty ended in another state."}, "notes": ["A learned potential took the relaxation's first steps, and DFT finished it. No distortion of lower symmetry was looked for, except any that an order of spins or orbitals brings, so the crystal may be unstable against one.", "The values with spin–orbit coupling rest on a further run, with no atom moved. All the others leave it out. In our tests on six compounds, our DFT code and VASP differed by 0.01 eV per atom on average in the coupling's effect on the formation energy.", "The hull is built from a list of measured and predicted phases of these elements, in the same method. Most of those were relaxed by a learned potential and then loosely by DFT, which in a few left the potential's cell as it was.", "In our tests the cohesive energies of 22 transition metals missed by 0.4 eV per atom on average, and a compound carries its elements' errors in proportion.", "The states at the Fermi level are averaged over about 0.1 eV.", "A label such as Sc1 counts that element's sites, in the structure's order.", "The formation energy is relative to hcp Sc (ferromagnetic in r²SCAN, unlike the real metal; the moments lower that metal by about 40 meV per Sc atom), fcc Pd (ferromagnetic in r²SCAN, unlike the real metal; the moments lower that metal by about 10 meV per Pd atom) and fcc Au.", "Our list of phases has no other structure of this formula, so none was compared."], "structure": {"cell": {"a": 4.749, "b": 14.312, "c": 6.763}, "sites": [["Sc", "4k", 0, 0, 0.2507], ["Sc", "8n", 0, 0.3342, 0.2462], ["Pd", "2b", 0.5, 0, 0], ["Au", "2c", 0.5, 0, 0.5], ["Au", "4i", 0, 0.1575, 0], ["Au", "4j", 0, 0.1713, 0.5]], "relaxed_in": "r²SCAN", "before_relaxation": {"source": "a calculated one from the Alexandria database", "space_group": "Cmmm", "cell": {"a": 4.774, "b": 14.401, "c": 6.799}, "sites": [["Sc", "4k", 0, 0, 0.2486], ["Sc", "8n", 0, 0.3348, 0.2473], ["Pd", "2b", 0.5, 0, 0], ["Au", "2c", 0.5, 0, 0.5], ["Au", "4i", 0, 0.1617, 0], ["Au", "4j", 0, 0.1695, 0.5]]}}, "values": {"formation_energy_eV_per_atom": -0.863, "energy_above_hull_meV_per_atom": 5, "cohesive_energy_eV_per_atom": 4.64, "band_gap_eV": 0.0, "states_at_fermi_level_per_eV_per_atom": 0.59, "unenhanced_sommerfeld_coefficient_mJ_per_K2_per_mol_of_atoms": 1.38, "density_g_per_cm3": 9.83, "volume_Å3_per_atom": 19.15, "magnetic_order": "none", "formation_energy_with_spin_orbit_eV_per_atom": -0.893, "band_gap_with_spin_orbit_eV": 0.0, "states_at_fermi_level_with_spin_orbit_per_eV_per_atom": 0.66, "dimensions_of_bonding": 3, "is_polar": false, "nearest_neighbours_Å": {"Sc–Au": 2.82, "Sc–Pd": 2.9}, "neighbours": {"Sc1": "6 Au (2 at 2.82, 2 at 2.91 and 2 at 2.98 Å), 2 Pd at 2.92 Å and 6 Sc (4 at 3.36, 1 at 3.37 and 1 at 3.39 Å)", "Sc2": "7 Au (3 at 2.90, 3 at 2.93 and 1 at 3.03 Å), 1 Pd at 2.90 Å and 6 Sc at 3.33 to 3.43 Å", "Pd": "8 Sc (4 at 2.90 and 4 at 2.92 Å) and 6 Au (4 at 3.27 and 2 at 3.38 Å)", "Au1": "8 Sc (4 at 2.91 and 4 at 2.93 Å), 2 Pd at 3.38 Å and 4 Au at 3.41 Å", "Au2": "8 Sc (2 at 2.82, 4 at 2.90 and 2 at 3.03 Å), 2 Pd at 3.27 Å and 2 Au at 3.39 Å", "Au3": "8 Sc (2 at 2.90, 4 at 2.93 and 2 at 2.98 Å) and 6 Au (2 at 3.27, 2 at 3.39 and 2 at 3.41 Å)"}, "lowest_mixture_of_other_formulas": [{"formula": "ScAu", "space_group": "Cmcm", "share_of_atoms": 0.833, "formation_energy_eV_per_atom": -0.86, "structure_is_by_analogy": true}, {"formula": "ScPd", "space_group": "Pm-3m", "share_of_atoms": 0.167, "formation_energy_eV_per_atom": -0.908, "structure_is_from": "the Materials Project"}], "energy_above_that_mixture_meV_per_atom": 5}, "notes_on_the_results": {"notes": ["The ScAu in the mixture lies 5 meV per atom below a measured form, which is in space group Pm-3m (COD 1510291).", "The relaxed crystal is itself among the listed phases, one from Alexandria.", "No lower state came from starting with parallel or opposed spins."]}, "run_times": {"relaxation_and_ground_state": ["The learned potential PET-MAD, first guess at the structure, which DFT may not use (12 atoms): 10 s on 4 vCPUs (Intel Xeon).", "Our DFT code, r²SCAN single point, 9 runs (12 atoms): from 13 s (144 k-points, light settings) to 45 s (144 k-points, spin-polarised, light settings) on 4 vCPUs (AMD EPYC), summing to 4.3 min.", "Our DFT code, r²SCAN single point, 2 runs (24 atoms, 72 k-points, spin-polarised, light settings): 20 to 22 s each on 16 vCPUs (AMD EPYC).", "Our DFT code, r²SCAN relaxation, 2 runs (12 atoms, 5 steps): 14 s (160 k-points) and 21 s (384 k-points) on 16 vCPUs (AMD EPYC).", "Our DFT code, r²SCAN single point with band energies (12 atoms, 192 k-points, bands at 190 k-points): 17 s on 16 vCPUs (AMD EPYC).", "Our DFT code, r²SCAN single point with density of states (12 atoms, 72 k-points, 576-point k-mesh for the density of states): 12 s on 16 vCPUs (AMD EPYC).", "Our DFT code, r²SCAN+SOC single point with density of states (12 atoms, 72 k-points, 576-point k-mesh for the density of states): 36 s on 16 vCPUs (AMD EPYC).", "Together these used 56 vCPU-minutes."]}}